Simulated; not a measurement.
{"formula": "IrPtSn2", "space_group": "Pmma", "property": "Mössbauer parameters", "of": {"nucleus": "193Ir"}, "method": {"name": "r²SCAN", "program": "dft", "known_error": "These runs use's own PAW data, which differ from the ground state's."}, "notes": ["Spin–orbit coupling is left out, which can move the gradients at and beside Pt, Ir and Sn. In our tests it moved some heavy elements' by next to nothing, and Bi's in Bi₂Se₃ by over half."], "structure": {"cell": {"a": 5.554, "b": 4.063, "c": 7.045}, "sites": [["Ir", "2a", 0, 0, 0], ["Pt", "2d", 0, 0.5, 0.5], ["Sn", "2e", 0.25, 0, 0.3259], ["Sn", "2f", 0.25, 0.5, 0.8413]], "relaxed_in": "r²SCAN", "starting_structure": "a guess, made by putting other elements into a known structure and scaling its cell"}, "values": {"sites": {"Ir": {"isomer_shift_mm_per_s": -0.24, "quadrupole_splitting_mm_per_s": -4.66, "Vzz_1e21_V_per_m2": -30.2, "asymmetry": 0.01, "Vzz_axis": "along a (towards a neighbouring Ir)"}}}, "ground_state": {"method": "r²SCAN", "program": "dft", "energy_above_hull_meV_per_atom": 7, "magnetic_order": "none"}, "notes_on_the_results": {"notes": ["The parameters are for atoms at rest. Velocities are for the γ ray of 73 keV. The splitting has the sign of eQVzz, for the ground level's tabulated quadrupole moment Q of +751 mb (Stone, IAEA, INDC(NDS)-0833, 2021).", "By Löwdin's projections in the DFT code, Ir's d orbitals hold 8.22 electrons, and dxy + dx²−y² − (dxz + dyz)/2 − dz² is +0.15, with z along the axis of Vzz. These counts move charge from anions to cations, so they compare only between sites with like neighbours, and to about 0.03 electron. A positive imbalance makes Vzz more positive, but uneven p orbitals, which aren't counted, often outweigh it.", "The isomer shift is against Ir metal, from the density at the nucleus by a straight line that is fitted to the measured shifts of 7 sites. So few sites make the known error itself unsure, and five of them are complex ions, which we calculated in salts of our own choice.", "The remaining notes are on the crystal's structure and ground state.", "The crystal's relaxation began in space group Pmc2_1 with 8 atoms in the primitive cell, and ended within 0.03 Å of the higher symmetry of space group Pmma.", "The crystal lies 7 meV per atom above another structure of this formula, one from OQMD in space group P-3m1."]}, "run_times": {"this_property": ["r²SCAN single point with electric field gradients (8 atoms, 2,464 k-points): 2.6 min on 4 vCPUs (Intel Xeon).", "r²SCAN single point with electric field gradients on a coarser k-mesh as a check (8 atoms, 1,176 k-points): 37 s on 4 vCPUs (Intel Xeon).", "r²SCAN single point (8 atoms, 540 k-points): 46 s on 4 vCPUs (Intel Xeon).", "Together these used 16 vCPU-minutes."]}}